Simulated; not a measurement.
{"formula": "Rb4KTl3Cl8", "space_group": "R-3m", "property": "refractive index and optical absorption", "method": {"name": "r²SCAN+rVV10 by independent particles, moved to HSE06's gap, without excitons, local fields, phonons or spin–orbit coupling", "program": "dft", "known_error": "In our tests on 54 crystals with direct gaps over 1.2 eV, it missed the refractive index measured below the gap by 3% on average, while Abbe numbers were about a quarter too high, and absorption near the edge was often only half the measured."}, "notes": ["If p, d or f levels of Tl form a band edge, spin–orbit coupling mixes them, which can brighten a weak or forbidden transition, though not one that parity forbids, and can shrink the spread between polarisations.", "The onsets share the error of HSE06's gap. In our tests on ten halides of Tl or Pb, HSE06 without spin–orbit coupling missed the measured gap by 0.3 eV on average, either way.", "In our tests on five halides of Tl or Pb, HSE06's gap with the coupling was 0.4 to 1.0 eV narrower than the measured one.", "Coordinates of k are in the reciprocal axes of the conventional cell.", "The remaining notes are on the crystal's structure and ground state.", "Without spin–orbit coupling, the gap in r²SCAN+rVV10 of a halide of Tl or Pb is typically about 10% too narrow.", "With spin–orbit coupling a gap in r²SCAN+rVV10 is usually too narrow, so it needn't be nearer the real one than the gap without."], "caution": "Some of these results are doubtful; see the notes after them.", "values": {"refractive_index_at_long_wavelengths": 1.74, "electronic_permittivity": 3.01, "refractive_index_at_589_nm": 1.77, "birefringence_at_long_wavelengths": 0.004, "birefringence_at_589_nm": 0.005, "abbe_number": 29, "onset_of_direct_absorption_at_1_per_μm_eV": 4.91, "onset_above_band_gap_eV": 0.13, "onset_of_direct_absorption_at_10_per_μm_eV": 5.37, "direct_absorption_at_589_nm_per_μm": 0, "efficiency_of_an_ideal_solar_cell_0.5_μm_thick_by_direct_absorption_percent": 0.0}, "structure": {"cell": {"a": 9.122, "c": 22.239}, "sites": [["Rb", "3a", 0, 0, 0], ["Rb", "9e", 0.5, 0, 0], ["K", "3b", 0, 0, 0.5], ["Tl", "9d", 0.5, 0, 0.5], ["Cl", "6c", 0, 0, 0.2487], ["Cl", "18h", 0.1644, 0.8356, 0.5808]], "relaxed_in": "r²SCAN+rVV10", "starting_structure": "a calculated one from the Alexandria database"}, "ground_state": {"method": "r²SCAN+rVV10", "program": "dft", "energy_above_hull_meV_per_atom": 19, "magnetic_order": "none"}, "notes_on_the_results": {"notes": ["Every transition is moved up by 0.62 eV, which makes the least direct gap 4.80 eV, as in HSE06. That is also its band gap, to within 0.02 eV. The calculated cell is nearly 4 copies of a smaller one, whose bands it folds together, so the least direct gap here may be an indirect gap of that smaller cell.", "The transition across r²SCAN+rVV10's least direct gap, at the zone-boundary point k = (0, 0, 1.5) in this cell's folded zone, is weak: its Kane energy 2|p|²/m is 0.02 eV, as a mean over polarisations (0.02 across c and 0.00 along c). That is summed over the 2 transitions within about 0.03 eV of the lowest. The first transition at that point whose mean Kane energy is 1 eV or more lies 0.04 eV higher.", "Some polarisation reaches 1 per μm at 4.84 eV, and at 5.23 eV all of them do, a spread of 0.38 eV. By axis, it is first reached at 5.23 eV across c and 4.84 eV along c.", "Up to 12 eV, the mean ε₂, smoothed by 0.1 eV, has peaks of 2.4 at 5.8 eV, 5.7 at 6.8 eV, 2.6 at 9.5 eV and 2.5 at 10.2 eV.", "Spin–orbit coupling, which is left out, narrows the band gap by 0.20 eV, and may move the onsets by as much."]}, "run_times": {"this_property": ["HSE06 single point (16 atoms, 2×2×2 k-mesh): 11 s on 16 vCPUs (Intel Xeon).", "r²SCAN+rVV10 single point with independent-particle optics (16 atoms, 3×3×3 k-mesh, 162 bands, k·p interpolation between the k-points): 32 s on 4 vCPUs (AMD EPYC).", "r²SCAN+rVV10 single point with independent-particle optics (16 atoms, 3×3×3 k-mesh, 1 k-point for the optics, 44 empty bands): 19 s on 4 vCPUs (AMD EPYC).", "Together these used 6.3 vCPU-minutes."]}}